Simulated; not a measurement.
{"pair": "Ta–Tl", "atomic_numbers": [73, 81], "series": ["Short-range repulsion between Ta and another atom", "Short-range repulsion between Tl and another atom"], "about": "The energy of two neutral atoms as they're pushed together, over that of the separate atoms in the same method. It sets how an ion scatters and slows in plasma etching, sputtering and implantation. Each value is that of the lowest electronic state found with the nuclei at rest. A real collision can be too fast to stay in that state, and can eject electrons, and in a solid the neighbours change the last few eV.", "method": "All-electron calculations in PySCF, spin-unrestricted, with scalar relativity (spin-free X2C), Gaussian nuclei, density fitting and no spin–orbit coupling. The basis is Dyall's uncontracted all-electron triple-zeta one, to which we added even-tempered diffuse functions, and d and f functions in its gaps. It has no counterpoise correction. Of the functionals, r²SCAN is the main one, and only ωB97M-V has a term for dispersion.", "search": "At each distance r²SCAN searched the spins and the numbers of filled σ, π, δ and φ orbitals, in the like double-zeta basis, with real orbitals and the symmetry C2v. It moved one electron at a time, tried the neighbouring distances' configurations and orbitals, and tried opposite spins on the two atoms. The other methods ranked up to twelve of its configurations within 2 eV of its lowest, in that basis. Its own lowest few and each of theirs were then run in the triple-zeta basis, where each method gives its lowest. They all start from r²SCAN's orbitals, so they can miss a state that it puts higher or lacks, as where Hartree–Fock would part the two spins further, or slide into another of the same symmetry. No solution's stability was tested, so one may be a saddle point, and too high. For each free atom, up to eight within 2 eV were run in every method. A d-block atom was also run from every high-spin filling of its s and d orbitals, and of their hybrids. Under about 100 eV, Hartree–Fock then made a like search of its own for the pair, and gives the lower of its two results. MP2 and CCSD(T) weren't run on that search's states.", "correlated_methods": "CCSD(T) is unrestricted MP2 in the triple-zeta basis, plus the difference between CCSD(T) and MP2 in the double-zeta one, without its highest empty orbitals. For the pair it's the lowest over the configurations that are lowest in r²SCAN, ωB97M-V or MP2. A run with an amplitude over 0.6 has broken down, and isn't counted, for the pair or for an atom. CCSD(T) also needs the same Hartree–Fock determinant in both bases. So under 100 eV it isn't given where a jump in the difference between their MP2 correlation energies suggests otherwise, as at about 0.2% of points. MP2 and CCSD(T) correlate the outer 38 of the 154 electrons, and are given only at distances where a gap still lies between those and the rest. In MP2 tests of four heavy pairs that freeze shallow shells, that raised the repulsion by up to 4% at 20 to 110 eV, and by up to 16% at a few eV.", "formulas": "ZBL, Kr–C and Molière aren't calculations of this pair. They're the general screened Coulomb formulas that simulators of sputtering and implantation use, with the last two on Firsov's screening length, as in SDTrimSP's manual (Mutzke et al., report IPP 2019-02).", "numerical_checks": "A sample of 89 pairs was searched again, about twice as widely. Atoms with open d shells are the hardest to search, and there is one such atom in 39 of those pairs, and two in 14. Of the sample's 1845 distances, the second search was over 0.05 eV lower at 5 (at worst by 0.08 eV, for Mg–La at 2.2 Å, or 4% of its energy of 2.11 eV), and the first at 4 (at worst by 0.12 eV, for Br–Zr at 2 Å, or 7.1% of its energy of -1.67 eV). At 24 test geometries of 12 pairs, a much finer grid, exact integrals on the same density, and dropping fewer nearly dependent functions each moved r²SCAN's repulsion by at most 0.004 eV, and at most 0.7%.", "lab_check": "This sort of pair hasn't been checked against measurements, which we have only for pairs of noble gases. Pairs of noble gases missed our check against 26 curves of 14 pairs, which were fitted to the scattering of fast beams between 1954 and 1974, and mostly come from one review (Leonas, Sov. Phys. Usp. 15, 266 (1973)). At the middles of those curves, from 0.4 to 78 eV, r²SCAN's closest approach is off by a mean 5.4% (the mark was 5%, the signed mean is +3.7% and the worst 13%), CCSD(T)'s by 5.4% and the ZBL formula's by 9.7%. In its changes between pairs, of a mean 0.61 Å, r²SCAN is off by 21% (the mark was a third), with the right sign in 219 of the 222 over 0.1 Å.", "doubts": ["All the methods lack spin–orbit coupling, which is strong in Ta and Tl. In rough tests of six pairs with W, Pt, Pb or Bi (smeared r²SCAN without spin, in the double-zeta basis), it raised the repulsion by 8 to 48% at 2 to 5 eV, and moved it by up to 5% near 35 eV, and by at most 0.6% over 200 eV. So the last few eV are probably too low, and the free atom's spin needn't be the real one's."], "free_atoms_in_r²SCAN": {"Ta": {"spin": 3, "highest_filled_level_eV": -4.72}, "Tl": {"spin": 1, "highest_filled_level_eV": -2.89}}, "energies_eV": [{"distance_Å": 0.45, "r²SCAN": 7791.6, "LDA": 7772.2, "PBE0": 7785.6, "ωB97M-V": 7790.2, "Hartree–Fock": 7795.8, "ZBL": 9053.4, "Kr–C": 7397.8, "Molière": 9507.4}, {"distance_Å": 0.5, "r²SCAN": 5448.0, "LDA": 5432.2, "PBE0": 5443.3, "ωB97M-V": 5447.1, "Hartree–Fock": 5450.1, "ZBL": 6480.1, "Kr–C": 5207.4, "Molière": 6878.2}, {"distance_Å": 0.6, "r²SCAN": 2788.2, "LDA": 2777.8, "PBE0": 2785.5, "ωB97M-V": 2788.1, "Hartree–Fock": 2788.8, "ZBL": 3500.4, "Kr–C": 2722.2, "Molière": 3713.4}, {"distance_Å": 0.7, "r²SCAN": 1544.1, "LDA": 1536.2, "PBE0": 1542.4, "ωB97M-V": 1544.4, "Hartree–Fock": 1546.2, "ZBL": 1994.0, "Kr–C": 1499.8, "Molière": 2064.7}, {"distance_Å": 0.8, "r²SCAN": 894.3, "LDA": 888.2, "PBE0": 893.5, "ωB97M-V": 895.1, "Hartree–Fock": 897.7, "ZBL": 1182.4, "Kr–C": 857.0, "Molière": 1172.3}, {"distance_Å": 0.9, "r²SCAN": 536.5, "LDA": 531.7, "PBE0": 536.1, "ωB97M-V": 537.4, "Hartree–Fock": 540.3, "MP2": 535.3, "CCSD(T)": 537.3, "ZBL": 724.3, "Kr–C": 502.5, "Molière": 676.3}, {"distance_Å": 1.0, "r²SCAN": 332.4, "LDA": 328.5, "PBE0": 332.3, "ωB97M-V": 333.3, "Hartree–Fock": 336.1, "MP2": 331.2, "CCSD(T)": 333.1, "ZBL": 456.2, "Kr–C": 300.1, "Molière": 395.0}, {"distance_Å": 1.1, "r²SCAN": 211.5, "LDA": 208.2, "PBE0": 211.5, "ωB97M-V": 212.5, "Hartree–Fock": 215.1, "MP2": 210.4, "CCSD(T)": 212.2, "ZBL": 294.5, "Kr–C": 181.8, "Molière": 233.0}, {"distance_Å": 1.2, "r²SCAN": 137.3, "LDA": 134.4, "PBE0": 137.4, "ωB97M-V": 138.3, "Hartree–Fock": 141.0, "MP2": 136.4, "CCSD(T)": 138.1, "ZBL": 194.3, "Kr–C": 111.2, "Molière": 138.6}, {"distance_Å": 1.3, "r²SCAN": 90.44, "LDA": 87.82, "PBE0": 90.6, "ωB97M-V": 91.39, "Hartree–Fock": 94.18, "MP2": 89.74, "CCSD(T)": 91.33, "ZBL": 130.8, "Kr–C": 68.64, "Molière": 83.05}, {"distance_Å": 1.4, "r²SCAN": 60.05, "LDA": 57.74, "PBE0": 60.29, "ωB97M-V": 61.05, "Hartree–Fock": 63.85, "MP2": 59.52, "CCSD(T)": 61.01, "ZBL": 89.68, "Kr–C": 42.65, "Molière": 50.05}, {"distance_Å": 1.5, "r²SCAN": 39.99, "LDA": 37.96, "PBE0": 40.29, "ωB97M-V": 41.03, "Hartree–Fock": 43.65, "MP2": 39.61, "CCSD(T)": 40.96, "ZBL": 62.47, "Kr–C": 26.65, "Molière": 30.32}, {"distance_Å": 1.6, "r²SCAN": 26.59, "LDA": 24.82, "PBE0": 26.93, "ωB97M-V": 27.66, "Hartree–Fock": 30.05, "MP2": 26.41, "CCSD(T)": 27.56, "ZBL": 44.13, "Kr–C": 16.73, "Molière": 18.45}, {"distance_Å": 1.8, "r²SCAN": 11.47, "LDA": 9.788, "PBE0": 11.81, "ωB97M-V": 12.27, "Hartree–Fock": 14.06, "MP2": 10.69, "CCSD(T)": 11.85, "ZBL": 22.82, "Kr–C": 6.67, "Molière": 6.906}, {"distance_Å": 2.0, "r²SCAN": 4.201, "LDA": 2.732, "PBE0": 4.541, "ωB97M-V": 4.902, "Hartree–Fock": 6.165, "MP2": 3.436, "CCSD(T)": 4.361, "ZBL": 12.25, "Kr–C": 2.693, "Molière": 2.618}, {"distance_Å": 2.2, "r²SCAN": 0.661, "LDA": -0.252, "PBE0": 0.974, "ωB97M-V": 1.439, "Hartree–Fock": 2.343, "MP2": 0.365, "CCSD(T)": 1.071, "ZBL": 6.753, "Kr–C": 1.099, "Molière": 1.002}, {"distance_Å": 2.4, "r²SCAN": -0.886, "LDA": -1.772, "PBE0": -0.725, "ωB97M-V": -0.339, "Hartree–Fock": 0.6, "MP2": -0.764, "CCSD(T)": -0.581, "ZBL": 3.799, "Kr–C": 0.452, "Molière": 0.387}, {"distance_Å": 2.6, "r²SCAN": -1.581, "LDA": -2.411, "PBE0": -1.471, "ωB97M-V": -1.069, "Hartree–Fock": -0.096, "MP2": -1.18, "CCSD(T)": -1.308, "ZBL": 2.168, "Kr–C": 0.187, "Molière": 0.15}], "closest_approach": {"about": "The turning point of a head-on collision with that energy in the centre-of-mass frame, by interpolating each method's energies.", "values": [{"energy_eV": 1, "distance_Å": {"r²SCAN": 2.172, "LDA": 2.098, "PBE0": 2.198, "ωB97M-V": 2.238, "Hartree–Fock": 2.338, "MP2": 2.139, "CCSD(T)": 2.206, "ZBL": 2.882, "Kr–C": 2.221, "Molière": 2.2}, "formulas'_errors_in_%_of_r²SCAN's_distance": {"ZBL": 32.7, "Kr–C": 2.3, "Molière": 1.3}, "of_the_methods_but_Hartree–Fock": {"spread_in_%_of_r²SCAN's_distance": 6.4, "against_ZBL": "all stop the atoms closer together"}}, {"energy_eV": 3, "distance_Å": {"r²SCAN": 2.052, "LDA": 1.988, "PBE0": 2.069, "ωB97M-V": 2.093, "Hartree–Fock": 2.153, "MP2": 2.02, "CCSD(T)": 2.066, "ZBL": 2.484, "Kr–C": 1.976, "Molière": 1.972}, "formulas'_errors_in_%_of_r²SCAN's_distance": {"ZBL": 21.0, "Kr–C": -3.7, "Molière": -3.9}, "of_the_methods_but_Hartree–Fock": {"spread_in_%_of_r²SCAN's_distance": 5.1, "against_ZBL": "all stop the atoms closer together"}}, {"energy_eV": 10, "distance_Å": {"r²SCAN": 1.83, "LDA": 1.796, "PBE0": 1.838, "ωB97M-V": 1.847, "Hartree–Fock": 1.885, "MP2": 1.814, "CCSD(T)": 1.837, "ZBL": 2.067, "Kr–C": 1.712, "Molière": 1.724}, "formulas'_errors_in_%_of_r²SCAN's_distance": {"ZBL": 12.9, "Kr–C": -6.5, "Molière": -5.8}, "of_the_methods_but_Hartree–Fock": {"spread_in_%_of_r²SCAN's_distance": 2.8, "against_ZBL": "all stop the atoms closer together"}}, {"energy_eV": 30, "distance_Å": {"r²SCAN": 1.571, "LDA": 1.556, "PBE0": 1.573, "ωB97M-V": 1.58, "Hartree–Fock": 1.6, "MP2": 1.569, "CCSD(T)": 1.579, "ZBL": 1.715, "Kr–C": 1.475, "Molière": 1.502}, "formulas'_errors_in_%_of_r²SCAN's_distance": {"ZBL": 9.2, "Kr–C": -6.1, "Molière": -4.4}, "of_the_methods_but_Hartree–Fock": {"spread_in_%_of_r²SCAN's_distance": 1.5, "against_ZBL": "all stop the atoms closer together"}}, {"energy_eV": 100, "distance_Å": {"r²SCAN": 1.276, "LDA": 1.269, "PBE0": 1.276, "ωB97M-V": 1.278, "Hartree–Fock": 1.285, "MP2": 1.274, "CCSD(T)": 1.278, "ZBL": 1.371, "Kr–C": 1.222, "Molière": 1.264}, "formulas'_errors_in_%_of_r²SCAN's_distance": {"ZBL": 7.4, "Kr–C": -4.2, "Molière": -0.9}, "of_the_methods_but_Hartree–Fock": {"spread_in_%_of_r²SCAN's_distance": 0.7, "against_ZBL": "all stop the atoms closer together"}}, {"energy_eV": 300, "distance_Å": {"r²SCAN": 1.022, "LDA": 1.019, "PBE0": 1.022, "ωB97M-V": 1.023, "Hartree–Fock": 1.025, "MP2": 1.021, "CCSD(T)": 1.023, "ZBL": 1.096, "Kr–C": 1.0, "Molière": 1.052}, "formulas'_errors_in_%_of_r²SCAN's_distance": {"ZBL": 7.2, "Kr–C": -2.2, "Molière": 2.9}, "of_the_methods_but_Hartree–Fock": {"spread_in_%_of_r²SCAN's_distance": 0.3, "against_ZBL": "all stop the atoms closer together"}}, {"energy_eV": 1000, "distance_Å": {"r²SCAN": 0.779, "LDA": 0.778, "PBE0": 0.779, "ωB97M-V": 0.779, "Hartree–Fock": 0.78, "ZBL": 0.834, "Kr–C": 0.772, "Molière": 0.829}, "formulas'_errors_in_%_of_r²SCAN's_distance": {"ZBL": 7.0, "Kr–C": -0.9, "Molière": 6.4}, "of_the_methods_but_Hartree–Fock": {"spread_in_%_of_r²SCAN's_distance": 0.2, "against_ZBL": "all stop the atoms closer together"}}, {"energy_eV": 3000, "distance_Å": {"r²SCAN": 0.588, "LDA": 0.588, "PBE0": 0.588, "ωB97M-V": 0.588, "Hartree–Fock": 0.588, "ZBL": 0.627, "Kr–C": 0.584, "Molière": 0.636}, "formulas'_errors_in_%_of_r²SCAN's_distance": {"ZBL": 6.5, "Kr–C": -0.7, "Molière": 8.1}, "of_the_methods_but_Hartree–Fock": {"spread_in_%_of_r²SCAN's_distance": 0.1, "against_ZBL": "all stop the atoms closer together"}}]}, "momentum_transfer_cross_section": {"about": "The classical scattering integral of 1 − cos θ over the impact area, at that energy in the centre-of-mass frame, by our own quadrature. A calculated curve counts only where it's positive, so the pair's attraction is left out. The nuclear stopping is the energy that the moving atom loses to one at rest, integrated over the impact area, and so is that area times half its loss in a head-on collision. It's for the elements' mean masses, and leaves out electronic stopping.", "values": [{"energy_eV": 100, "area_Å²": {"r²SCAN": 5.84, "LDA": 5.78, "PBE0": 5.85, "ωB97M-V": 5.87, "Hartree–Fock": 5.95, "MP2": 5.83, "CCSD(T)": 5.87, "ZBL": 6.73, "Kr–C": 5.24, "Molière": 5.54}, "formulas'_errors_in_%_of_r²SCAN's_area": {"ZBL": 15.2, "Kr–C": -10.4, "Molière": -5.2}, "nuclear_stopping": {"Ta on Tl": {"energy_in_the_laboratory_eV": 189, "eV_Å²": {"r²SCAN": 549.0, "ZBL": 632.0}}, "Tl on Ta": {"energy_in_the_laboratory_eV": 213, "eV_Å²": {"r²SCAN": 620.0, "ZBL": 714.0}}}}, {"energy_eV": 300, "area_Å²": {"r²SCAN": 3.81, "LDA": 3.79, "PBE0": 3.81, "ωB97M-V": 3.82, "Hartree–Fock": 3.84, "MP2": 3.81, "CCSD(T)": 3.82, "ZBL": 4.36, "Kr–C": 3.59, "Molière": 3.91}, "formulas'_errors_in_%_of_r²SCAN's_area": {"ZBL": 14.3, "Kr–C": -6.0, "Molière": 2.6}, "nuclear_stopping": {"Ta on Tl": {"energy_in_the_laboratory_eV": 566, "eV_Å²": {"r²SCAN": 1070.0, "ZBL": 1230.0}}, "Tl on Ta": {"energy_in_the_laboratory_eV": 639, "eV_Å²": {"r²SCAN": 1210.0, "ZBL": 1390.0}}}}, {"energy_eV": 1000, "area_Å²": {"r²SCAN": 2.26, "LDA": 2.25, "PBE0": 2.26, "ωB97M-V": 2.26, "Hartree–Fock": 2.26, "ZBL": 2.58, "Kr–C": 2.2, "Molière": 2.5}, "formulas'_errors_in_%_of_r²SCAN's_area": {"ZBL": 14.4, "Kr–C": -2.4, "Molière": 10.9}, "nuclear_stopping": {"Ta on Tl": {"energy_in_the_laboratory_eV": 1885, "eV_Å²": {"r²SCAN": 2120.0, "ZBL": 2430.0}}, "Tl on Ta": {"energy_in_the_laboratory_eV": 2129, "eV_Å²": {"r²SCAN": 2390.0, "ZBL": 2740.0}}}}, {"energy_eV": 3000, "area_Å²": {"r²SCAN": 1.32, "LDA": 1.32, "PBE0": 1.32, "ωB97M-V": 1.32, "Hartree–Fock": 1.32, "ZBL": 1.5, "Kr–C": 1.31, "Molière": 1.53}, "formulas'_errors_in_%_of_r²SCAN's_area": {"ZBL": 14.0, "Kr–C": -1.2, "Molière": 16.1}, "nuclear_stopping": {"Ta on Tl": {"energy_in_the_laboratory_eV": 5656, "eV_Å²": {"r²SCAN": 3720.0, "ZBL": 4240.0}}, "Tl on Ta": {"energy_in_the_laboratory_eV": 6388, "eV_Å²": {"r²SCAN": 4200.0, "ZBL": 4790.0}}}}]}, "electronic_states": {"about": "In r²SCAN. The screening is the energy as a share of the bare nuclei's repulsion. The spin is the excess of electrons with one spin over those with the other, or 2S. Where S² is well over S(S + 1), the determinant mixes several spin states, and its spin needn't be the true ground state's. Other methods' spins are given where their lowest configuration's differs. A dipole is positive if the second atom's end is. The next configuration's energy is over the lowest's, and is given only where one that was run lies within 1 eV. It has to differ in its numbers of σ, π, δ or φ electrons, or of doubly filled orbitals.", "values": [{"distance_Å": 0.45, "screening": 0.0412, "electrons": "50 σ, 64 π, 32 δ, 8 φ", "spin": 0, "S²": 0.0, "highest_filled_level_eV": -4.39, "dipole_D": -2.32, "starts_tried": 14}, {"distance_Å": 0.5, "screening": 0.032, "electrons": "51 σ, 64 π, 31 δ, 8 φ", "spin": 2, "S²": 2.01, "highest_filled_level_eV": -3.18, "dipole_D": -2.36, "next_configuration_eV": 0.24, "starts_tried": 19}, {"distance_Å": 0.6, "screening": 0.0196, "electrons": "51 σ, 64 π, 31 δ, 8 φ", "spin": 2, "S²": 2.01, "highest_filled_level_eV": -3.52, "dipole_D": -3.86, "spin_in_other_methods": {"Hartree–Fock": 4}, "next_configuration_eV": 0.19, "starts_tried": 20}, {"distance_Å": 0.7, "screening": 0.0127, "electrons": "52 σ, 64 π, 30 δ, 8 φ", "spin": 2, "S²": 2.05, "highest_filled_level_eV": -5.17, "dipole_D": -6.34, "next_configuration_eV": 0.15, "starts_tried": 22}, {"distance_Å": 0.8, "screening": 0.0084, "electrons": "52 σ, 63 π, 31 δ, 8 φ", "spin": 2, "S²": 2.16, "highest_filled_level_eV": -4.45, "dipole_D": -4.29, "next_configuration_eV": 0.03, "starts_tried": 21}, {"distance_Å": 0.9, "screening": 0.00567, "electrons": "52 σ, 63 π, 31 δ, 8 φ", "spin": 2, "S²": 2.26, "highest_filled_level_eV": -4.41, "dipole_D": -3.9, "spin_in_other_methods": {"Hartree–Fock": 4}, "next_configuration_eV": 0.19, "starts_tried": 22}, {"distance_Å": 1.0, "screening": 0.0039, "electrons": "52 σ, 63 π, 31 δ, 8 φ", "spin": 2, "S²": 2.45, "highest_filled_level_eV": -4.42, "dipole_D": -3.69, "spin_in_other_methods": {"Hartree–Fock": 4}, "next_configuration_eV": 0.15, "starts_tried": 25}, {"distance_Å": 1.1, "screening": 0.00273, "electrons": "53 σ, 63 π, 30 δ, 8 φ", "spin": 4, "S²": 6.02, "highest_filled_level_eV": -4.76, "dipole_D": -2.06, "next_configuration_eV": 0.05, "starts_tried": 23}, {"distance_Å": 1.2, "screening": 0.00194, "electrons": "53 σ, 63 π, 30 δ, 8 φ", "spin": 4, "S²": 6.02, "highest_filled_level_eV": -4.45, "dipole_D": -2.81, "next_configuration_eV": 0.19, "starts_tried": 22}, {"distance_Å": 1.3, "screening": 0.00138, "electrons": "53 σ, 63 π, 30 δ, 8 φ", "spin": 4, "S²": 6.01, "highest_filled_level_eV": -4.17, "dipole_D": -3.34, "next_configuration_eV": 0.39, "starts_tried": 20}, {"distance_Å": 1.4, "screening": 0.000987, "electrons": "53 σ, 63 π, 30 δ, 8 φ", "spin": 4, "S²": 6.03, "highest_filled_level_eV": -3.97, "dipole_D": -3.42, "next_configuration_eV": 0.39, "starts_tried": 22}, {"distance_Å": 1.5, "screening": 0.000704, "electrons": "53 σ, 63 π, 30 δ, 8 φ", "spin": 4, "S²": 6.05, "highest_filled_level_eV": -3.86, "dipole_D": -3.12, "spin_in_other_methods": {"Hartree–Fock": 6}, "next_configuration_eV": 0.38, "starts_tried": 22}, {"distance_Å": 1.6, "screening": 0.0005, "electrons": "53 σ, 63 π, 30 δ, 8 φ", "spin": 4, "S²": 6.07, "highest_filled_level_eV": -3.79, "dipole_D": -2.68, "spin_in_other_methods": {"Hartree–Fock": 6}, "next_configuration_eV": 0.32, "starts_tried": 20}, {"distance_Å": 1.8, "screening": 0.000242, "electrons": "53 σ, 63 π, 30 δ, 8 φ", "spin": 4, "S²": 6.11, "highest_filled_level_eV": -3.71, "dipole_D": -1.79, "spin_in_other_methods": {"LDA": 0, "ωB97M-V": 2, "Hartree–Fock": 6, "MP2": 0, "CCSD(T)": 0}, "next_configuration_eV": 0.04, "starts_tried": 24}, {"distance_Å": 2.0, "screening": 9.87e-05, "electrons": "54 σ, 62 π, 30 δ, 8 φ", "spin": 6, "S²": 12.01, "highest_filled_level_eV": -3.8, "dipole_D": -1.0, "spin_in_other_methods": {"LDA": 0, "ωB97M-V": 0, "MP2": 0, "CCSD(T)": 0}, "next_configuration_eV": 0.11, "starts_tried": 22}, {"distance_Å": 2.2, "screening": 1.71e-05, "electrons": "54 σ, 62 π, 30 δ, 8 φ", "spin": 6, "S²": 12.01, "highest_filled_level_eV": -3.58, "dipole_D": -1.21, "spin_in_other_methods": {"LDA": 0, "ωB97M-V": 4, "MP2": 0, "CCSD(T)": 0}, "next_configuration_eV": 0.23, "starts_tried": 23}, {"distance_Å": 2.4, "screening": -2.5e-05, "electrons": "54 σ, 62 π, 30 δ, 8 φ", "spin": 6, "S²": 12.01, "highest_filled_level_eV": -3.45, "dipole_D": -1.24, "spin_in_other_methods": {"LDA": 4, "PBE0": 4, "ωB97M-V": 4, "MP2": "0, though it failed on another state, which may be lower", "CCSD(T)": "4, though it failed on another state, which may be lower"}, "next_configuration_eV": 0.02, "starts_tried": 22}, {"distance_Å": 2.6, "screening": -4.83e-05, "electrons": "55 σ, 62 π, 29 δ, 8 φ", "spin": 4, "S²": 6.06, "highest_filled_level_eV": -4.28, "dipole_D": 0.37, "next_configuration_eV": 0.14, "starts_tried": 20}]}, "convergence_with_the_basis": [{"distance_Å": 0.6, "r²SCAN_eV": {"double_zeta": 2822.0, "triple_zeta": 2788.2, "quadruple_zeta": 2781.3}, "triple_over_quadruple_in_%": 0.2}, {"distance_Å": 1.0, "r²SCAN_eV": {"double_zeta": 340.7, "triple_zeta": 332.4, "quadruple_zeta": 329.3}, "triple_over_quadruple_in_%": 0.9}, {"distance_Å": 1.6, "r²SCAN_eV": {"double_zeta": 27.19, "triple_zeta": 26.59, "quadruple_zeta": 26.31}, "triple_over_quadruple_in_%": 1.0}, {"distance_Å": 2.0, "r²SCAN_eV": {"double_zeta": 4.298, "triple_zeta": 4.201, "quadruple_zeta": 4.16}, "triple_over_quadruple_in_%": 1.0}], "against_VASP": {"about": "How close VASP's PAW files can come. These are other runs than those above: r²SCAN without spin and with Fermi smearing of 0.3 eV, for the pair and its atoms, so that both codes treat spin and occupations alike. The values are free energies. VASP had its PBE-made files, a cubic box of 11 Å and the stated cutoff. Its error is against PySCF with all electrons, and includes those of its frozen cores, its overlapping spheres, its cutoff and its box, and that of PySCF's basis. The box's reached 3.5% in tests with Cs, at 3 eV. VASP's error is given as a percentage only where the all-electron repulsion is over 3 eV. A null is a run that didn't converge or finish, as VASP's may not where its spheres overlap far.", "values": [{"distance_Å": 1.2, "all_electrons_eV": 137.0, "VASP_eV": {"Ta and Tl at 400 eV": 20.92, "Ta_pv and Tl_d at 400 eV": 111.4, "Ta_sv_GW and Tl_sv_GW at 900 eV": 145.3}, "error_in_%": {"Ta and Tl at 400 eV": -84.7, "Ta_pv and Tl_d at 400 eV": -18.6, "Ta_sv_GW and Tl_sv_GW at 900 eV": 6.1}}, {"distance_Å": 1.3, "all_electrons_eV": 90.33, "VASP_eV": {"Ta and Tl at 400 eV": 17.48, "Ta_pv and Tl_d at 400 eV": 78.77, "Ta_sv_GW and Tl_sv_GW at 900 eV": 94.84}, "error_in_%": {"Ta and Tl at 400 eV": -80.7, "Ta_pv and Tl_d at 400 eV": -12.8, "Ta_sv_GW and Tl_sv_GW at 900 eV": 5.0}}, {"distance_Å": 1.4, "all_electrons_eV": 60.06, "VASP_eV": {"Ta and Tl at 400 eV": 14.66, "Ta_pv and Tl_d at 400 eV": 55.26, "Ta_sv_GW and Tl_sv_GW at 900 eV": 62.2}, "error_in_%": {"Ta and Tl at 400 eV": -75.6, "Ta_pv and Tl_d at 400 eV": -8.0, "Ta_sv_GW and Tl_sv_GW at 900 eV": 3.6}}, {"distance_Å": 1.5, "all_electrons_eV": 39.96, "VASP_eV": {"Ta and Tl at 400 eV": 12.18, "Ta_pv and Tl_d at 400 eV": 38.16, "Ta_sv_GW and Tl_sv_GW at 900 eV": 40.92}, "error_in_%": {"Ta and Tl at 400 eV": -69.5, "Ta_pv and Tl_d at 400 eV": -4.5, "Ta_sv_GW and Tl_sv_GW at 900 eV": 2.4}}, {"distance_Å": 1.6, "all_electrons_eV": 26.38, "VASP_eV": {"Ta and Tl at 400 eV": 9.866, "Ta_pv and Tl_d at 400 eV": 25.81, "Ta_sv_GW and Tl_sv_GW at 900 eV": 26.85}, "error_in_%": {"Ta and Tl at 400 eV": -62.6, "Ta_pv and Tl_d at 400 eV": -2.2, "Ta_sv_GW and Tl_sv_GW at 900 eV": 1.8}}, {"distance_Å": 1.8, "all_electrons_eV": 10.81, "VASP_eV": {"Ta and Tl at 400 eV": 5.544, "Ta_pv and Tl_d at 400 eV": 10.84, "Ta_sv_GW and Tl_sv_GW at 900 eV": 10.96}, "error_in_%": {"Ta and Tl at 400 eV": -48.7, "Ta_pv and Tl_d at 400 eV": 0.3, "Ta_sv_GW and Tl_sv_GW at 900 eV": 1.4}}, {"distance_Å": 2.0, "all_electrons_eV": 3.586, "VASP_eV": {"Ta and Tl at 400 eV": 2.084, "Ta_pv and Tl_d at 400 eV": 3.669, "Ta_sv_GW and Tl_sv_GW at 900 eV": 3.635}, "error_in_%": {"Ta and Tl at 400 eV": -41.9, "Ta_pv and Tl_d at 400 eV": 2.3, "Ta_sv_GW and Tl_sv_GW at 900 eV": 1.4}}, {"distance_Å": 2.2, "all_electrons_eV": 0.314, "VASP_eV": {"Ta and Tl at 400 eV": -0.083, "Ta_pv and Tl_d at 400 eV": 0.368, "Ta_sv_GW and Tl_sv_GW at 900 eV": 0.332}}, {"distance_Å": 2.4, "all_electrons_eV": -1.095, "VASP_eV": {"Ta and Tl at 400 eV": -1.18, "Ta_pv and Tl_d at 400 eV": -1.057, "Ta_sv_GW and Tl_sv_GW at 900 eV": -1.077}}]}, "run_times": ["a free atom's levels in PySCF, in r²SCAN and then Hartree–Fock, to choose its frozen core, 2 runs (1 atoms): 9 to 37 s each on 16 vCPUs (AMD EPYC).", "all-electron runs of a free atom in PySCF: a search of its configurations in r²SCAN, and then LDA, PBE0, ωB97M-V, Hartree–Fock, MP2 and CCSD(T), 2 runs (1 atoms): 54 to 388 s each on 16 vCPUs (AMD EPYC, Intel Xeon).", "all-electron runs of the pair at each distance in PySCF: a search of its configurations in r²SCAN, and then LDA, PBE0, ωB97M-V, Hartree–Fock, MP2 and CCSD(T) (2 atoms): 29,510 s on 32 vCPUs (AMD EPYC).", "a search of the pair's configurations, in all-electron Hartree–Fock in PySCF (2 atoms): 15,041 s on 32 vCPUs (AMD EPYC).", "all-electron runs of a free atom in PySCF, from each high-spin filling of its s and d orbitals: r²SCAN, LDA, PBE0, ωB97M-V, Hartree–Fock, MP2 and CCSD(T) (1 atoms): 281 s on 16 vCPUs (Intel Xeon).", "all-electron r²SCAN single points without spin in PySCF, of the pair and its atoms (2 atoms): 503 s on 16 vCPUs (AMD EPYC)."]}